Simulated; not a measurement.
{"formula": "C18H18Cl2F4N2Pd", "space_group": "P-1", "property": "Bader charges", "method": {"name": "r²SCAN+rVV10, with Bader's analysis of the density", "program": "our DFT code", "known_error": "In our tests on over 100 crystals, our DFT code's and VASP's mean charges of an element differed by 0.01 e in the median, and by about 0.3 e at most, in perchlorates, where our DFT code's match a calculation with all the electrons."}, "notes": ["Sites are numbered by element in the order of the structure's list, and are given only where an element's atoms differ by 0.05 e or more.", "A Bader charge is not an oxidation state: in a salt it's usually smaller, and in an alloy it also counts how the atoms share the space.", "Our own script averages the atoms' charges, and gives any maximum of the density on a bond between two like atoms of a non-metal or metalloid to those atoms.", "The remaining notes are on the crystal's structure and ground state.", "In a crystal of molecules, the gap in r²SCAN+rVV10 was typically 35 to 45% narrower than by G₀W₀ in our tests."], "caution": "The crystal's structure or ground state is in some doubt; see the notes after the results.", "structure": {"cell": {"a": 7.346, "b": 8.002, "c": 9.126, "alpha": 114.24, "beta": 104.17, "gamma": 95.25}, "sites": [["N", "2i", 0.1862, 0.8327, 0.0194], ["H", "2i", 0.1015, 0.4563, 0.8864], ["H", "2i", 0.1121, 0.0138, 0.2917], ["H", "2i", 0.2435, 0.8986, 0.3985], ["H", "2i", 0.2308, 0.3595, 0.4255], ["H", "2i", 0.3046, 0.9246, 0.8047], ["H", "2i", 0.3652, 0.092, 0.3892], ["H", "2i", 0.3773, 0.6114, 0.1926], ["H", "2i", 0.493, 0.6882, 0.0743], ["H", "2i", 0.449, 0.1772, 0.7026], ["Pd", "1a", 0, 0, 0], ["C", "2i", 0.1495, 0.5122, 0.8092], ["C", "2i", 0.1612, 0.3925, 0.6529], ["C", "2i", 0.2025, 0.7047, 0.8627], ["C", "2i", 0.2465, 0.9686, 0.3186], ["C", "2i", 0.2248, 0.4536, 0.549], ["C", "2i", 0.2832, 0.8418, 0.1617], ["C", "2i", 0.2639, 0.7747, 0.7621], ["C", "2i", 0.2755, 0.646, 0.6095], ["C", "2i", 0.4352, 0.7344, 0.1801], ["Cl", "2i", 0.2539, 0.2513, 0.0941], ["F", "2i", 0.1059, 0.2063, 0.599], ["F", "2i", 0.3392, 0.7107, 0.5117]], "relaxed_in": "r²SCAN+rVV10", "starting_structure": "a measured one from the Crystallography Open Database"}, "values": {"mean_charges_e": {"N": -1.27, "H": 0.09, "Pd": 0.73, "C": 0.23, "Cl": -0.58, "F": -0.69}, "charges_of_unlike_sites_e": {"H1": 0.1, "H2": 0.06, "H3": 0.08, "H4": 0.13, "H5": 0.11, "H6": 0.07, "H7": 0.1, "H8": 0.07, "H9": 0.05, "C1": 0.04, "C2": 0.49, "C3": 0.38, "C4": -0.03, "C5": 0.06, "C6": 0.7, "C7": 0.04, "C8": 0.48, "C9": -0.06}, "mean_basin_volumes_Å3": {"N": 11.7, "H": 6.3, "Pd": 17.6, "C": 9.7, "Cl": 33.1, "F": 15.9}}, "ground_state": {"method": "r²SCAN+rVV10", "program": "our DFT code", "energy_above_hull_meV_per_atom": 235, "magnetic_order": "none"}, "notes_on_the_results": {"notes": ["The remaining notes are on the crystal's structure and ground state.", "The crystal's relaxation moved far from the starting structure.", "Its volume ends 8% smaller than in the measured structure from which it began. The calculation leaves out thermal and zero-point expansion."]}, "run_times": {"this_property": ["Our DFT code, r²SCAN+rVV10 single point with Bader charges (45 atoms, 96 k-points): 43 s on 16 vCPUs (Intel Xeon)."]}}